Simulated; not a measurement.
{"material": "amorphous SiO₂/largely crystalline HfO₂ with an oxide layer of 50% Sc and 50% Zr", "family": "dipole layers between amorphous silica and largely crystalline hafnia", "design": {"dopant": "Sc", "codopant": "Zr", "share": 50}, "added_cations_1e14_per_cm2": {"Sc": 3.63, "Zr": 3.63}, "method": "Learned potentials made this structure. NEP89 quenched the two films, and PET-MAD relaxed them, and then, with every mass set to 25 u, melted the middle of the stack at 5000 K, held it at 3200 K for 4.5 ps, cooled it to 1400 K in 9 ps and then to 100 K, and relaxed it. r²SCAN at 500 eV (PAW, Γ point, dipole correction) then relaxed it for up to 12 steps, towards 0.12 eV/Å. Atoms tagged 0 stayed where the potentials put them, and those tagged 2 moved as one body. The undoped stacks' and crystalline oxides' values were calculated beforehand in the DFT code, with the same PAW files. A threshold shift is the vacuum step of a blank, which is the same stack with a layer of HfO₂, less this stack's.", "check_against_measurements": "This method missed its check: for six elements, differences between mean shifts were 0.32 V off, where 0.25 was allowed and predicting no change gives 0.44. That supports a large change's direction, and not its size. The other quantities are unchecked. Measured with Sc alone, in other stacks: −0.05 V for a whole film of its oxide, with fixed charge taken out (Adachi et al., ECS Transactions 11(4), 157, 2007). No measured shift was compared for Zr.", "limits": "There is no silicon channel, gate metal or fixed charge, and the layer was put at the interface by hand. The potentials have no explicit long-range electrostatics. PET-MAD's energies favour large dipoles more than r²SCAN's do, so it probably exaggerates differences between layers. The slab's free faces can set its gap. The melt's height is fixed by an assumed volume for each oxide, which the added thickness mostly repeats.", "note": "This is one small glass. Its step scatters from glass to glass by 0.6 to 1.2 V, depending on the layer, so only the mean of many is a prediction. A state's shares are as the DFT code divides it among the atoms, and another division would give other shares.", "zero_of_the_shifts": "The blank only adds HfO₂ to HfO₂, which should shift nothing, yet its vacuum step lies 0.26 ± 0.05 V from that of the stack with no layer, for an unknown cause. So the zero of these shifts is unsure by about that much, and those from the blank were mostly more negative than the measured ones. This layer's mean shift is negative from the blank and positive from the stack with no layer, so the calculation doesn't show which way it moves a threshold.", "threshold_shift_of_all_cells_V": {"mean": -0.01, "standard_error": 0.059, "cells": 127, "mean_from_the_stack_with_no_layer": 0.251}, "r2SCAN": {"vacuum_step_hafnia_less_silica_eV": -0.297, "slab_gap_eV": 3.488, "highest_filled_state_shares": {"Si": 0.0, "O": 0.95, "Hf": 0.03, "Sc": 0.01, "Zr": 0.01}, "lowest_empty_state_shares": {"Si": 0.06, "O": 0.38, "Hf": 0.0, "Sc": 0.0, "Zr": 0.56}, "threshold_shift_V": -1.229, "largest_force_left_eV_per_angstrom": 0.06, "dopants": {"Sc": {"effective_coordination_number": 5.07, "oxygen_bond_angstrom": 2.103, "share_of_its_oxygens_on_Si": 0.37, "share_of_its_oxygens_on_Hf": 0.68}, "Zr": {"effective_coordination_number": 4.2, "oxygen_bond_angstrom": 2.002, "share_of_its_oxygens_on_Si": 0.26, "share_of_its_oxygens_on_Hf": 0.63}}, "Si_O_Si_bridges": 42, "oxygens_on_one_Si": 12, "O_O_bonds": 0}, "structure_from_the_learned_potentials": {"cell_angstrom": [10.5, 10.5, 29.0], "elements": "Si Si O O Si O Si O Si Si O O O O O O Si O O Si O O Si O O O O O Si O O O O Si O O Si Si O O Si O Si Si O O Si Si O O O O O O Si O O O O O O O Si O O Si O Si Si O O Si O O O Hf Hf O Hf Hf O Hf Hf O O O O O O Hf O O O O O O O O O Hf Hf O O O Hf Hf O O O Hf O O O O Hf O Hf O O Hf Hf O Hf Hf Hf Hf O O O O O Hf O Hf O O O O O Hf O O O Hf O O O O Sc Zr O O O Zr Sc O O Zr O Sc Zr O O Sc O O", "tags": "1010111100011110001000011011000000011001111000111010100111000110000100011122122211121221221112212221211211121222212111221211212111222211212111221111111111111111111111", "positions_angstrom": [[0.894, 4.63, 11.938], [3.743, 7.962, 6.286], [3.565, 0.511, 17.949], [6.683, 7.696, 8.181], [10.284, 6.416, 14.005], [1.071, 7.513, 9.713], [7.687, 9.191, 11.394], [2.748, 5.63, 9.321], [7.82, 4.75, 7.339], [2.595, 2.684, 7.615], [5.491, 1.182, 6.452], [2.672, 9.424, 11.815], [7.302, 5.171, 12.174], [0.798, 3.29, 12.915], [6.445, 9.774, 10.379], [7.615, 5.301, 8.857], [2.109, 6.927, 8.595], [10.08, 1.79, 8.452], [5.976, 6.711, 10.528], [6.416, 6.373, 9.065], [4.412, 10.348, 8.414], [3.906, 3.559, 7.934], [4.159, 0.345, 6.878], [6.301, 2.76, 11.834], [4.437, 1.157, 10.697], [9.396, 4.462, 7.175], [1.593, 8.778, 16.899], [3.872, 2.584, 12.832], [6.806, 7.455, 6.569], [1.114, 6.364, 7.463], [6.284, 1.548, 8.949], [2.072, 2.208, 9.051], [2.573, 7.153, 5.434], [4.028, 4.717, 9.055], [5.128, 5.672, 8.402], [0.498, 3.978, 10.371], [10.314, 8.582, 9.591], [6.64, 1.864, 7.383], [7.368, 5.939, 6.313], [0.423, 1.557, 11.067], [6.993, 3.247, 15.748], [10.303, 5.718, 12.494], [10.233, 2.09, 12.603], [9.496, 8.738, 6.641], [3.752, 9.564, 5.986], [1.523, 3.654, 6.942], [7.457, 3.601, 12.615], [0.507, 2.487, 9.67], [4.398, 3.888, 10.433], [0.493, 5.216, 5.246], [10.022, 8.006, 13.961], [6.892, 3.44, 7.106], [10.219, 0.911, 13.637], [9.544, 8.254, 8.202], [1.056, 6.641, 5.871], [9.011, 8.592, 10.604], [0.702, 9.937, 9.593], [9.206, 5.603, 14.909], [3.296, 7.754, 7.85], [2.926, 1.389, 6.725], [8.011, 1.134, 6.986], [6.109, 6.586, 15.357], [4.73, 2.678, 11.481], [10.473, 7.84, 5.689], [5.292, 7.533, 5.953], [9.605, 1.288, 6.958], [10.063, 10.273, 6.576], [5.467, 0.35, 9.644], [0.107, 3.94, 6.238], [7.954, 8.522, 6.099], [10.096, 2.412, 5.849], [6.358, 6.471, 12.058], [2.955, 6.168, 17.219], [0.218, 0.717, 18.041], [2.009, 4.068, 21.937], [8.728, 0.566, 23.319], [7.158, 9.01, 17.057], [4.727, 7.572, 21.744], [3.482, 0.569, 23.329], [6.142, 2.318, 22.218], [5.27, 9.115, 16.368], [1.993, 1.841, 18.383], [1.846, 4.722, 16.454], [9.979, 4.071, 21.733], [0.774, 2.414, 20.046], [9.978, 0.57, 21.737], [4.778, 2.322, 23.695], [5.736, 9.38, 20.103], [4.727, 0.572, 21.741], [0.895, 5.819, 22.219], [7.148, 4.549, 16.81], [6.054, 2.425, 20.045], [8.681, 2.93, 19.022], [9.976, 7.57, 21.734], [2.008, 7.571, 21.939], [2.267, 2.694, 16.434], [10.026, 2.321, 23.693], [7.586, 9.32, 23.743], [7.585, 5.814, 23.748], [10.299, 9.13, 17.586], [6.142, 9.319, 22.221], [3.362, 6.154, 19.892], [7.056, 7.945, 12.375], [2.335, 2.319, 23.754], [3.358, 9.523, 16.353], [8.636, 1.292, 17.844], [6.124, 7.24, 17.975], [2.336, 9.319, 23.753], [0.682, 8.665, 19.631], [3.48, 7.569, 23.331], [7.257, 0.568, 21.927], [4.728, 4.076, 21.743], [2.007, 0.569, 21.941], [3.561, 8.442, 18.635], [0.895, 2.318, 22.222], [5.034, 4.293, 18.245], [5.015, 7.52, 19.628], [2.05, 4.008, 18.604], [10.027, 9.315, 23.693], [8.731, 7.565, 23.32], [10.398, 4.088, 19.4], [7.584, 2.316, 23.742], [5.078, 0.739, 19.43], [1.993, 7.224, 18.777], [0.894, 9.318, 22.222], [8.902, 5.772, 16.822], [7.258, 4.069, 21.928], [3.588, 8.03, 14.759], [6.002, 5.704, 20.192], [3.478, 2.146, 19.781], [7.254, 7.567, 21.935], [3.48, 4.068, 23.33], [10.026, 5.816, 23.69], [8.73, 4.066, 23.318], [8.625, 5.533, 19.11], [3.508, 4.641, 15.116], [4.777, 5.82, 23.705], [0.037, 6.974, 17.927], [2.334, 5.819, 23.75], [3.855, 4.173, 19.789], [8.119, 10.27, 12.449], [0.654, 5.892, 20.127], [4.779, 9.321, 23.699], [6.14, 5.816, 22.226], [6.803, 0.424, 18.131], [3.341, 0.524, 15.079], [5.492, 2.638, 15.795], [10.423, 4.417, 17.288], [9.062, 9.766, 14.168], [9.451, 7.328, 19.754], [1.216, 5.976, 14.787], [8.846, 2.873, 12.217], [7.229, 9.247, 14.946], [5.609, 8.145, 14.41], [6.961, 4.17, 19.177], [8.961, 10.202, 16.492], [5.027, 6.543, 12.953], [3.735, 2.434, 14.901], [8.613, 8.92, 18.906], [3.095, 6.166, 13.776], [2.191, 0.176, 10.7], [8.637, 7.704, 16.668], [2.327, 5.299, 12.162], [5.094, 5.793, 16.813], [7.24, 3.606, 14.2], [8.156, 2.267, 16.247]]}, "structure_after_r2SCAN": {"cell_angstrom": [10.5, 10.5, 29.0], "elements": "Si Si O O Si O Si O Si Si O O O O O O Si O O Si O O Si O O O O O Si O O O O Si O O Si Si O O Si O Si Si O O Si Si O O O O O O Si O O O O O O O Si O O Si O Si Si O O Si O O O Hf Hf O Hf Hf O Hf Hf O O O O O O Hf O O O O O O O O O Hf Hf O O O Hf Hf O O O Hf O O O O Hf O Hf O O Hf Hf O Hf Hf Hf Hf O O O O O Hf O Hf O O O O O Hf O O O Hf O O O O Sc Zr O O O Zr Sc O O Zr O Sc Zr O O Sc O O", "tags": "1010111100011110001000011011000000011001111000111010100111000110000100011122122211121221221112212221211211121222212111221211212111222211212111221111111111111111111111", "positions_angstrom": [[0.869, 4.718, 11.779], [3.743, 7.962, 6.286], [3.525, 0.66, 17.678], [6.683, 7.696, 8.181], [10.257, 6.557, 13.737], [1.082, 7.524, 9.705], [7.709, 9.225, 11.327], [2.741, 5.618, 9.29], [7.82, 4.75, 7.339], [2.595, 2.684, 7.615], [5.491, 1.182, 6.452], [2.678, 9.366, 11.755], [7.29, 5.201, 11.972], [0.744, 3.432, 12.819], [6.438, 9.757, 10.328], [7.615, 5.301, 8.857], [2.109, 6.927, 8.595], [10.08, 1.79, 8.452], [5.938, 6.812, 10.481], [6.416, 6.373, 9.065], [4.412, 10.348, 8.414], [3.906, 3.559, 7.934], [4.159, 0.345, 6.878], [6.286, 2.741, 11.755], [4.427, 1.139, 10.663], [9.396, 4.462, 7.175], [1.527, 8.873, 16.56], [3.788, 2.593, 12.706], [6.806, 7.455, 6.569], [1.114, 6.364, 7.463], [6.284, 1.548, 8.949], [2.072, 2.208, 9.051], [2.573, 7.153, 5.434], [4.028, 4.717, 9.055], [5.128, 5.672, 8.402], [0.462, 4.011, 10.249], [10.329, 8.591, 9.585], [6.64, 1.864, 7.383], [7.368, 5.939, 6.313], [0.427, 1.604, 11.049], [6.968, 3.353, 15.577], [10.282, 5.848, 12.232], [10.22, 2.196, 12.538], [9.496, 8.738, 6.641], [3.752, 9.564, 5.986], [1.523, 3.654, 6.942], [7.428, 3.652, 12.475], [0.508, 2.497, 9.642], [4.409, 3.894, 10.404], [0.493, 5.216, 5.246], [10.034, 8.148, 13.677], [6.892, 3.44, 7.106], [10.239, 1.033, 13.586], [9.544, 8.254, 8.202], [1.056, 6.641, 5.871], [9.022, 8.586, 10.573], [0.713, 9.952, 9.598], [9.147, 5.775, 14.621], [3.296, 7.754, 7.85], [2.926, 1.389, 6.725], [8.011, 1.134, 6.986], [6.221, 6.761, 15.157], [4.717, 2.665, 11.416], [10.473, 7.84, 5.689], [5.292, 7.533, 5.953], [9.605, 1.288, 6.958], [10.063, 10.273, 6.576], [5.467, 0.341, 9.624], [0.107, 3.94, 6.238], [7.954, 8.522, 6.099], [10.096, 2.412, 5.849], [6.369, 6.517, 11.985], [2.863, 6.316, 16.909], [0.217, 0.87, 17.775], [2.006, 4.264, 21.582], [8.726, 0.763, 22.964], [7.134, 9.196, 16.799], [4.724, 7.769, 21.389], [3.479, 0.765, 22.974], [6.14, 2.514, 21.863], [5.252, 9.265, 16.117], [1.96, 1.992, 18.107], [1.777, 4.847, 16.17], [9.976, 4.267, 21.378], [0.748, 2.604, 19.723], [9.975, 0.766, 21.382], [4.775, 2.518, 23.34], [5.697, 9.556, 19.739], [4.725, 0.769, 21.386], [0.892, 6.015, 21.864], [7.108, 4.677, 16.586], [6.045, 2.621, 19.698], [8.659, 3.114, 18.726], [9.974, 7.766, 21.379], [2.005, 7.767, 21.584], [2.198, 2.817, 16.155], [10.023, 2.518, 23.338], [7.583, 9.516, 23.388], [7.582, 6.011, 23.393], [10.286, 9.314, 17.295], [6.14, 9.515, 21.866], [3.32, 6.352, 19.567], [7.082, 7.988, 12.31], [2.332, 2.515, 23.399], [3.329, 9.607, 16.148], [8.631, 1.441, 17.611], [6.112, 7.391, 17.671], [2.333, 9.516, 23.398], [0.653, 8.85, 19.301], [3.477, 7.765, 22.976], [7.254, 0.765, 21.572], [4.725, 4.272, 21.388], [2.005, 0.765, 21.586], [3.513, 8.598, 18.252], [0.892, 2.515, 21.867], [4.95, 4.494, 17.93], [4.976, 7.699, 19.28], [1.987, 4.18, 18.278], [10.024, 9.511, 23.338], [8.729, 7.762, 22.965], [10.354, 4.276, 19.068], [7.582, 2.513, 23.387], [5.058, 0.935, 19.114], [1.933, 7.38, 18.449], [0.891, 9.514, 21.867], [8.808, 6.002, 16.524], [7.255, 4.265, 21.573], [3.597, 8.082, 14.588], [5.97, 5.896, 19.849], [3.457, 2.349, 19.468], [7.252, 7.763, 21.58], [3.477, 4.265, 22.975], [10.024, 6.012, 23.335], [8.728, 4.262, 22.963], [8.579, 5.719, 18.804], [3.543, 4.776, 14.914], [4.774, 6.016, 23.35], [-0.062, 7.158, 17.63], [2.332, 6.016, 23.395], [3.788, 4.372, 19.481], [8.143, 10.374, 12.294], [0.626, 6.084, 19.78], [4.776, 9.518, 23.344], [6.138, 6.013, 21.871], [6.781, 0.615, 17.836], [3.334, 0.613, 14.863], [5.49, 2.7, 15.673], [10.353, 4.648, 16.962], [9.058, 9.888, 14.037], [9.396, 7.51, 19.44], [1.18, 6.09, 14.51], [8.82, 2.925, 12.11], [7.17, 9.478, 14.698], [5.608, 8.284, 14.215], [6.92, 4.36, 18.854], [8.953, 10.404, 16.214], [5.028, 6.583, 12.845], [3.728, 2.512, 14.767], [8.563, 9.108, 18.592], [3.077, 6.279, 13.56], [2.184, 0.192, 10.738], [8.636, 7.942, 16.301], [2.317, 5.354, 11.97], [5.007, 5.921, 16.467], [7.145, 3.755, 14.036], [8.183, 2.414, 16.003]]}, "run_times": ["melt and quench of 2 cells with the learned potential PET-MAD, 64 runs (166 atoms): 2,042 to 5,586 s each on 4 vCPUs (AMD EPYC, Intel Xeon).", "r²SCAN relaxation, 128 runs (166 atoms): 121 to 901 s each on 16 vCPUs (AMD EPYC, Intel Xeon).", "HSE06 single point, 4 runs (166 atoms): 577 to 1,641 s each on 16 vCPUs (AMD EPYC, Intel Xeon)."]}